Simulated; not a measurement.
{"material": "amorphous B₁O₁.₂₉N₀.₁₄ on Si", "family": "amorphous insulators on silicon, germanium and other cubic channels", "design": {"channel": "Si", "host": "B", "guest": null, "share": 0.3, "nitrogen": 0.1}, "what": "one periodic stack of amorphous B₁O₁.₂₉N₀.₁₄ and Si(001), with two interfaces", "formula": "B60N10O91Si88", "method": "A stack is periodic, with two abrupt interfaces on Si(001), and has no native oxide, interlayer, hydrogen or fixed charge. The insulator has just enough extra anions to take the electrons of the faces' cut bonds. The insulator was melted and quenched between the faces by the learned potential PET-MAD, with every mass set to 25 u, under restraints that keep the channel whole, its back bonds free of anions, the anions apart and the film unpolarised. Then r²SCAN relaxed it for up to about eight steps at one k-point, with the channel's inner planes held, and lined up the two sides by the potentials at their atoms. The insulator's edges are medians over 6 cells of the glass alone, which PET-MAD quenched and r²SCAN relaxed. They are from PBE0 with 1/ε∞ of exact exchange, in one snapshot of PET-MAD's zero-point and 300 K vibrations. The channel's edges are HSE06's at r²SCAN's lattice, with the valence edge raised as spin–orbit coupling raises r²SCAN's. The code is our DFT code, but for the channel's lattice and spin–orbit shift and the glass's ε∞, which are VASP's.", "check_against_measurements": {"summary": "This method failed its check, against internal photoemission from one group on 12 channels and photoemission from seven groups on silicon. Between channels, a change in the insulator's conduction edge over the channel's valence edge was 0.68 eV off (root mean square), where 0.5 was allowed and predicting no change gives 0.70. A change of insulator was 0.69 eV off for electrons, against 0.64, and 0.87 for holes, against 0.92. Without silica, both were about twice as far off as predicting no change. Against internal photoemission, the conduction edges of insulators other than silica lay 0.5 eV too low on silicon, on average, and 0.5 eV too high on germanium. Barriers for holes were 0.7 eV too high on average, and Al₂O₃'s and HfO₂'s on silicon 0.9 to 2.3 eV too high. Nine of the alloy channels weren't compared, SiGe among them. The channel's gap, which the barrier for electrons subtracts, is unchecked, as are the density, the permittivity and the bonds.", "properties": {}}, "caveats": ["The potential feels no long-range field, and it sets where the ions near the interface end up, and so the interface's dipole. Melting eight pairs again in r²SCAN moved their mean barriers by up to 0.7 eV, and the standard errors leave that out.", "A stack has a gap if r²SCAN gives it over 0.3 eV at its one k-point. The others are averaged in, and the mean is unsound if they are the majority.", "By our own rule, a cell is partly crystallised if its cations' strongest Bragg peak is over half a perfect crystal's. Glassy ones have 0.15 to 0.4 of it, and some lie between.", "The hybrid's gaps of these glasses can miss those of real films by about 2 eV either way. Silica's is 9.9 eV against a measured 8.9 (Afanas'ev and Stesmans, 2000)."], "this_stack": {"electron_barrier_ev": 3.4, "hole_barrier_ev": 4.802, "r2scan_gap_at_one_k_point_ev": 1.068}, "mean_of_all_stacks": {"electron_barrier_ev": 3.547, "hole_barrier_ev": 4.659, "percent_with_a_gap": 70.0}, "partly_crystallised": false, "strongest_bragg_peak_of_the_cations": 0.12, "mean_atom_of_the_channel_faces": {"bonds_to_insulator_anions": 2.062, "bonds_to_insulator_cations": 0.0, "bonds_along_the_face": 0.0, "share_with_under_four_bonds": 0.0}, "largest_force_left_ev_angstrom": 0.124, "quench_ps": 13.8, "structure_from_learned_potential": {"lattice_angstrom": [[10.88, 0.0, 0.0], [0.0, 10.88, 0.0], [0.0, 0.0, 33.732]], "sites_fractional": [["Si", 0.9183, 0.9637, 0.4214], ["Si", 0.2521, 0.2358, 0.4088], ["Si", 0.9853, 0.4743, 0.402], ["Si", 0.2666, 0.7709, 0.3937], ["Si", 0.4783, 0.9628, 0.4066], ["Si", 0.7718, 0.2711, 0.4007], ["Si", 0.5444, 0.5396, 0.4057], ["Si", 0.7515, 0.7397, 0.3969], ["Si", 0.1318, 0.3636, 0.3656], ["Si", 0.378, 0.1162, 0.3668], ["Si", 0.1081, 0.8824, 0.3648], ["Si", 0.3868, 0.6222, 0.3625], ["Si", 0.6258, 0.3808, 0.3641], ["Si", 0.8765, 0.1108, 0.3669], ["Si", 0.6228, 0.8727, 0.362], ["Si", 0.8836, 0.618, 0.3603], ["Si", 0.0007, 0.2432, 0.3247], ["Si", 0.2461, 0.9976, 0.3245], ["Si", 0.004, 0.751, 0.3221], ["Si", 0.2516, 0.4963, 0.3245], ["Si", 0.4983, 0.2487, 0.3252], ["Si", 0.7483, 0.0004, 0.3232], ["Si", 0.5011, 0.7499, 0.321], ["Si", 0.7506, 0.4984, 0.3217], ["Si", 0.125, 0.125, 0.2822], ["Si", 0.375, 0.375, 0.2822], ["Si", 0.125, 0.625, 0.2822], ["Si", 0.375, 0.875, 0.2822], ["Si", 0.625, 0.125, 0.2822], ["Si", 0.875, 0.375, 0.2822], ["Si", 0.625, 0.625, 0.2822], ["Si", 0.875, 0.875, 0.2822], ["Si", 0.0, 0.0, 0.2419], ["Si", 0.25, 0.25, 0.2419], ["Si", 0.0, 0.5, 0.2419], ["Si", 0.25, 0.75, 0.2419], ["Si", 0.5, 0.0, 0.2419], ["Si", 0.75, 0.25, 0.2419], ["Si", 0.5, 0.5, 0.2419], ["Si", 0.75, 0.75, 0.2419], ["Si", 0.125, 0.375, 0.2016], ["Si", 0.375, 0.125, 0.2016], ["Si", 0.125, 0.875, 0.2016], ["Si", 0.375, 0.625, 0.2016], ["Si", 0.625, 0.375, 0.2016], ["Si", 0.875, 0.125, 0.2016], ["Si", 0.625, 0.875, 0.2016], ["Si", 0.875, 0.625, 0.2016], ["Si", 0.0, 0.25, 0.1613], ["Si", 0.25, 0.0, 0.1613], ["Si", 0.0, 0.75, 0.1613], ["Si", 0.25, 0.5, 0.1613], ["Si", 0.5, 0.25, 0.1613], ["Si", 0.75, 0.0, 0.1613], ["Si", 0.5, 0.75, 0.1613], ["Si", 0.75, 0.5, 0.1613], ["Si", 0.125, 0.125, 0.1209], ["Si", 0.375, 0.375, 0.1209], ["Si", 0.125, 0.625, 0.1209], ["Si", 0.375, 0.875, 0.1209], ["Si", 0.625, 0.125, 0.1209], ["Si", 0.875, 0.375, 0.1209], ["Si", 0.625, 0.625, 0.1209], ["Si", 0.875, 0.875, 0.1209], ["Si", 0.9989, 0.0005, 0.0824], ["Si", 0.2497, 0.2511, 0.0825], ["Si", 0.9983, 0.504, 0.0795], ["Si", 0.2449, 0.7534, 0.0794], ["Si", 0.5006, 0.0002, 0.08], ["Si", 0.7515, 0.249, 0.0804], ["Si", 0.4968, 0.5038, 0.0822], ["Si", 0.7507, 0.754, 0.0805], ["Si", 0.1291, 0.3765, 0.0422], ["Si", 0.373, 0.1285, 0.0421], ["Si", 0.1177, 0.883, 0.0397], ["Si", 0.3723, 0.6259, 0.0409], ["Si", 0.6269, 0.3828, 0.0437], ["Si", 0.8785, 0.1214, 0.0413], ["Si", 0.6342, 0.8847, 0.0394], ["Si", 0.877, 0.6358, 0.0388], ["Si", 0.02, 0.2345, 0.0045], ["Si", 0.2237, 0.0324, 0.0022], ["Si", 0.9765, 0.7828, 0.9969], ["Si", 0.2756, 0.4722, 0.0015], ["Si", 0.4853, 0.2739, 0.0062], ["Si", 0.7765, 0.9917, 0.9958], ["Si", 0.5158, 0.7418, 0.0055], ["Si", 0.7285, 0.5263, 0.0034], ["B", 0.6031, 0.2181, 0.7502], ["O", 0.3695, 0.1555, 0.8889], ["N", 0.1152, 0.8474, 0.532], ["B", 0.4316, 0.3747, 0.4568], ["B", 0.8781, 0.8814, 0.6999], ["B", 0.4386, 0.0553, 0.9016], ["O", 0.5501, 0.8977, 0.7246], ["B", 0.8914, 0.4017, 0.9498], ["O", 0.2302, 0.9981, 0.5662], ["O", 0.1805, 0.1913, 0.5959], ["O", 0.3426, 0.0668, 0.6208], ["B", 0.9905, 0.1841, 0.7355], ["O", 0.9933, 0.2808, 0.8707], ["B", 0.975, 0.0595, 0.6667], ["O", 0.6926, 0.1057, 0.5835], ["O", 0.0248, 0.4308, 0.6923], ["O", 0.2621, 0.765, 0.9388], ["O", 0.8849, 0.1968, 0.7566], ["B", 0.3085, 0.487, 0.7898], ["B", 0.1518, 0.7086, 0.9348], ["O", 0.9351, 0.9419, 0.6699], ["N", 0.2524, 0.658, 0.5096], ["O", 0.766, 0.3483, 0.6808], ["B", 0.3394, 0.0006, 0.7916], ["B", 0.6935, 0.2747, 0.6583], ["O", 0.8481, 0.9634, 0.9072], ["O", 0.9401, 0.4421, 0.9155], ["B", 0.8415, 0.8625, 0.931], ["N", 0.8656, 0.8751, 0.9742], ["O", 0.1723, 0.1463, 0.4385], ["B", 0.4462, 0.6361, 0.7565], ["B", 0.0781, 0.3435, 0.6697], ["O", 0.307, 0.0837, 0.8212], ["B", 0.9639, 0.5105, 0.7154], ["O", 0.5836, 0.3113, 0.642], ["O", 0.1051, 0.224, 0.7483], ["N", 0.7307, 0.0802, 0.9562], ["O", 0.179, 0.7133, 0.7723], ["B", 0.2496, 0.0866, 0.5936], ["O", 0.6096, 0.1127, 0.8451], ["O", 0.4854, 0.056, 0.5685], ["O", 0.8778, 0.3729, 0.4113], ["B", 0.9282, 0.2754, 0.5034], ["B", 0.6174, 0.6398, 0.7029], ["N", 0.5381, 0.9853, 0.4517], ["O", 0.6781, 0.9278, 0.5106], ["O", 0.2497, 0.6937, 0.5725], ["O", 0.534, 0.0418, 0.9265], ["B", 0.2816, 0.7836, 0.7766], ["B", 0.4201, 0.317, 0.7188], ["B", 0.8058, 0.4819, 0.846], ["B", 0.1264, 0.0568, 0.4628], ["O", 0.9713, 0.691, 0.5155], ["O", 0.4118, 0.3702, 0.6824], ["B", 0.6056, 0.2175, 0.8207], ["B", 0.8669, 0.2474, 0.8618], ["O", 0.1853, 0.4966, 0.7833], ["O", 0.731, 0.2302, 0.4465], ["B", 0.8032, 0.0792, 0.918], ["O", 0.8602, 0.1778, 0.8263], ["O", 0.9389, 0.7829, 0.7152], ["O", 0.5956, 0.1805, 0.5242], ["O", 0.8501, 0.5356, 0.4882], ["O", 0.5309, 0.3136, 0.7391], ["O", 0.7349, 0.1588, 0.6498], ["B", 0.4774, 0.375, 0.6482], ["B", 0.8134, 0.1994, 0.7899], ["O", 0.123, 0.1357, 0.9873], ["B", 0.1964, 0.746, 0.5389], ["O", 0.5521, 0.2151, 0.9679], ["O", 0.2177, 0.5109, 0.9594], ["O", 0.3991, 0.7415, 0.7728], ["O", 0.3846, 0.3744, 0.9914], ["B", 0.6053, 0.5562, 0.8748], ["O", 0.817, 0.0312, 0.4518], ["O", 0.3732, 0.509, 0.5522], ["B", 0.583, 0.6058, 0.9451], ["O", 0.8384, 0.5275, 0.7125], ["O", 0.3397, 0.3329, 0.4331], ["B", 0.529, 0.009, 0.7415], ["B", 0.8576, 0.6494, 0.5027], ["O", 0.8616, 0.1762, 0.5014], ["B", 0.9908, 0.8135, 0.523], ["O", 0.2863, 0.9674, 0.9634], ["B", 0.5151, 0.2779, 0.5241], ["O", 0.0229, 0.0928, 0.6306], ["O", 0.6428, 0.5302, 0.6839], ["O", 0.216, 0.6875, 0.4349], ["O", 0.2625, 0.9038, 0.7862], ["B", 0.0283, 0.3701, 0.8947], ["O", 0.318, 0.2704, 0.738], ["O", 0.4453, 0.8188, 0.9704], ["O", 0.179, 0.2829, 0.6844], ["N", 0.0222, 0.5937, 0.7426], ["O", 0.9471, 0.3067, 0.9697], ["B", 0.303, 0.606, 0.5471], ["O", 0.7578, 0.7269, 0.5054], ["O", 0.8522, 0.8254, 0.4232], ["B", 0.0792, 0.2, 0.6198], ["B", 0.4598, 0.0493, 0.6085], ["O", 0.3629, 0.866, 0.4149], ["O", 0.7396, 0.5809, 0.8718], ["O", 0.7901, 0.4607, 0.9648], ["O", 0.1487, 0.4002, 0.9021], ["B", 0.7993, 0.145, 0.466], ["O", 0.4438, 0.0261, 0.7711], ["O", 0.8131, 0.1824, 0.8971], ["O", 0.4937, 0.4809, 0.4476], ["B", 0.7781, 0.8481, 0.5129], ["O", 0.398, 0.9637, 0.8758], ["B", 0.3448, 0.0702, 0.8583], ["O", 0.3559, 0.4388, 0.8237], ["B", 0.1341, 0.5968, 0.7647], ["O", 0.8985, 0.7349, 0.7827], ["B", 0.6576, 0.857, 0.7085], ["O", 0.6501, 0.643, 0.4184], ["O", 0.4243, 0.4401, 0.6172], ["O", 0.8878, 0.726, 0.8515], ["N", 0.9968, 0.3714, 0.5031], ["O", 0.7648, 0.9191, 0.7129], ["O", 0.4895, 0.3275, 0.5609], ["N", 0.6813, 0.2254, 0.7857], ["O", 0.459, 0.3145, 0.4907], ["O", 0.8914, 0.8924, 0.5236], ["O", 0.8053, 0.748, 0.9164], ["O", 0.6784, 0.8924, 0.8364], ["B", 0.9597, 0.4721, 0.4796], ["B", 0.6036, 0.1163, 0.9501], ["B", 0.1996, 0.2594, 0.7236], ["B", 0.8109, 0.6933, 0.8804], ["O", 0.5953, 0.109, 0.7299], ["B", 0.5948, 0.1106, 0.5582], ["O", 0.0543, 0.7281, 0.9595], ["O", 0.867, 0.5391, 0.816], ["O", 0.9811, 0.1355, 0.6984], ["B", 0.3306, 0.8508, 0.9572], ["B", 0.1715, 0.5072, 0.9213], ["O", 0.0386, 0.313, 0.6327], ["B", 0.167, 0.9729, 0.5326], ["B", 0.649, 0.0003, 0.839], ["B", 0.6627, 0.0977, 0.6231], ["O", 0.515, 0.2959, 0.8311], ["O", 0.1416, 0.6194, 0.906], ["B", 0.4767, 0.4136, 0.8314], ["O", 0.7907, 0.368, 0.857], ["O", 0.5599, 0.5051, 0.8414], ["N", 0.6139, 0.6284, 0.9836], ["B", 0.8849, 0.6657, 0.8153], ["N", 0.5466, 0.5824, 0.9099], ["O", 0.1668, 0.0529, 0.5017], ["O", 0.0409, 0.973, 0.4505], ["O", 0.3884, 0.5259, 0.7607], ["B", 0.7492, 0.4682, 0.6913], ["B", 0.4298, 0.4246, 0.5775], ["O", 0.661, 0.7469, 0.688], ["B", 0.949, 0.7065, 0.7465], ["O", 0.0266, 0.5144, 0.4473], ["B", 0.2361, 0.6668, 0.4707], ["B", 0.6088, 0.9563, 0.4801], ["O", 0.5545, 0.0438, 0.6354], ["O", 0.5553, 0.6394, 0.7378]]}, "structure_after_r2scan": {"lattice_angstrom": [[10.88, 0.0, 0.0], [0.0, 10.88, 0.0], [0.0, 0.0, 33.732]], "sites_fractional": [["Si", 0.9294, 0.9663, 0.4149], ["Si", 0.2479, 0.2464, 0.4058], ["Si", 0.9799, 0.4815, 0.3994], ["Si", 0.2663, 0.7729, 0.3952], ["Si", 0.473, 0.9719, 0.4048], ["Si", 0.7698, 0.2763, 0.3976], ["Si", 0.543, 0.5452, 0.4028], ["Si", 0.7511, 0.7451, 0.3942], ["Si", 0.1296, 0.3731, 0.3641], ["Si", 0.372, 0.1212, 0.3654], ["Si", 0.1046, 0.8804, 0.3661], ["Si", 0.3836, 0.6274, 0.3623], ["Si", 0.6217, 0.3838, 0.3628], ["Si", 0.8745, 0.1181, 0.3645], ["Si", 0.6202, 0.88, 0.3619], ["Si", 0.8789, 0.6211, 0.3578], ["Si", 0.0015, 0.2461, 0.3237], ["Si", 0.2435, 0.9965, 0.3243], ["Si", 0.0042, 0.7515, 0.3212], ["Si", 0.2531, 0.4998, 0.3234], ["Si", 0.4969, 0.2492, 0.3241], ["Si", 0.7487, 0.0021, 0.3223], ["Si", 0.5019, 0.7524, 0.3209], ["Si", 0.7489, 0.4977, 0.3204], ["Si", 0.125, 0.125, 0.2822], ["Si", 0.375, 0.375, 0.2822], ["Si", 0.125, 0.625, 0.2822], ["Si", 0.375, 0.875, 0.2822], ["Si", 0.625, 0.125, 0.2822], ["Si", 0.875, 0.375, 0.2822], ["Si", 0.625, 0.625, 0.2822], ["Si", 0.875, 0.875, 0.2822], ["Si", 0.0, 0.0, 0.2419], ["Si", 0.25, 0.25, 0.2419], ["Si", 0.0, 0.5, 0.2419], ["Si", 0.25, 0.75, 0.2419], ["Si", 0.5, 0.0, 0.2419], ["Si", 0.75, 0.25, 0.2419], ["Si", 0.5, 0.5, 0.2419], ["Si", 0.75, 0.75, 0.2419], ["Si", 0.125, 0.375, 0.2016], ["Si", 0.375, 0.125, 0.2016], ["Si", 0.125, 0.875, 0.2016], ["Si", 0.375, 0.625, 0.2016], ["Si", 0.625, 0.375, 0.2016], ["Si", 0.875, 0.125, 0.2016], ["Si", 0.625, 0.875, 0.2016], ["Si", 0.875, 0.625, 0.2016], ["Si", 0.0, 0.25, 0.1613], ["Si", 0.25, 0.0, 0.1613], ["Si", 0.0, 0.75, 0.1613], ["Si", 0.25, 0.5, 0.1613], ["Si", 0.5, 0.25, 0.1613], ["Si", 0.75, 0.0, 0.1613], ["Si", 0.5, 0.75, 0.1613], ["Si", 0.75, 0.5, 0.1613], ["Si", 0.125, 0.125, 0.1209], ["Si", 0.375, 0.375, 0.1209], ["Si", 0.125, 0.625, 0.1209], ["Si", 0.375, 0.875, 0.1209], ["Si", 0.625, 0.125, 0.1209], ["Si", 0.875, 0.375, 0.1209], ["Si", 0.625, 0.625, 0.1209], ["Si", 0.875, 0.875, 0.1209], ["Si", 0.9999, 0.9993, 0.0819], ["Si", 0.2485, 0.252, 0.0826], ["Si", 0.9979, 0.5037, 0.0793], ["Si", 0.2456, 0.7521, 0.0792], ["Si", 0.5001, 0.9997, 0.0799], ["Si", 0.7517, 0.2486, 0.0802], ["Si", 0.4988, 0.5011, 0.0819], ["Si", 0.7492, 0.7549, 0.0799], ["Si", 0.1276, 0.3756, 0.0414], ["Si", 0.3704, 0.1277, 0.0425], ["Si", 0.1184, 0.8805, 0.0385], ["Si", 0.3722, 0.6225, 0.0409], ["Si", 0.6258, 0.3783, 0.042], ["Si", 0.8782, 0.1202, 0.0408], ["Si", 0.6296, 0.8832, 0.0375], ["Si", 0.875, 0.6341, 0.0382], ["Si", 0.0208, 0.2312, 0.0037], ["Si", 0.2244, 0.032, 0.0016], ["Si", 0.9749, 0.7796, 0.9961], ["Si", 0.2773, 0.469, 0.0011], ["Si", 0.4814, 0.269, 0.005], ["Si", 0.7753, 0.9911, 0.9954], ["Si", 0.5118, 0.7365, 0.0036], ["Si", 0.7271, 0.5235, 0.0024], ["B", 0.6202, 0.2238, 0.7485], ["O", 0.373, 0.1556, 0.8846], ["N", 0.1094, 0.8825, 0.5307], ["B", 0.4176, 0.3936, 0.4566], ["B", 0.8694, 0.8856, 0.7069], ["B", 0.441, 0.0535, 0.8969], ["O", 0.5343, 0.9228, 0.7119], ["B", 0.8912, 0.3985, 0.9496], ["O", 0.2547, 0.0218, 0.5582], ["O", 0.2006, 0.1777, 0.6038], ["O", 0.3711, 0.0482, 0.6165], ["B", 0.016, 0.1787, 0.7398], ["O", 0.9994, 0.2729, 0.8723], ["B", 0.9914, 0.0524, 0.6736], ["O", 0.7045, 0.1644, 0.5761], ["O", 0.0113, 0.4534, 0.6834], ["O", 0.2467, 0.7788, 0.9346], ["O", 0.9013, 0.1803, 0.7554], ["B", 0.3349, 0.4959, 0.785], ["B", 0.145, 0.7082, 0.9331], ["O", 0.9118, 0.9576, 0.6767], ["N", 0.2315, 0.6782, 0.5145], ["O", 0.7685, 0.3604, 0.6846], ["B", 0.35, 0.0159, 0.7849], ["B", 0.7025, 0.2935, 0.6579], ["O", 0.842, 0.9568, 0.9062], ["O", 0.9424, 0.4377, 0.9152], ["B", 0.838, 0.8584, 0.9311], ["N", 0.8656, 0.8747, 0.9736], ["O", 0.1558, 0.164, 0.4338], ["B", 0.4757, 0.6558, 0.7566], ["B", 0.0836, 0.3596, 0.6715], ["O", 0.3169, 0.0917, 0.8159], ["B", 0.9698, 0.5263, 0.7131], ["O", 0.5912, 0.3297, 0.6424], ["O", 0.1175, 0.2428, 0.7537], ["N", 0.7273, 0.0767, 0.9549], ["O", 0.2064, 0.7233, 0.7604], ["B", 0.2728, 0.081, 0.5927], ["O", 0.6202, 0.1014, 0.8412], ["O", 0.4983, 0.1038, 0.5636], ["O", 0.8766, 0.3764, 0.4091], ["B", 0.9111, 0.2974, 0.4983], ["B", 0.624, 0.6571, 0.6987], ["N", 0.5274, 0.0087, 0.4498], ["O", 0.6764, 0.9791, 0.5089], ["O", 0.2494, 0.7454, 0.5747], ["O", 0.5383, 0.0389, 0.9208], ["B", 0.3031, 0.7972, 0.7699], ["B", 0.4341, 0.3318, 0.722], ["B", 0.8199, 0.4762, 0.8468], ["B", 0.1193, 0.0747, 0.4597], ["O", 0.9662, 0.7375, 0.5043], ["O", 0.4253, 0.3857, 0.6857], ["B", 0.6193, 0.2093, 0.8184], ["B", 0.8743, 0.24, 0.8619], ["O", 0.2132, 0.5072, 0.775], ["O", 0.7292, 0.2295, 0.4425], ["B", 0.8005, 0.0737, 0.917], ["O", 0.8743, 0.1723, 0.8254], ["O", 0.9466, 0.8015, 0.7228], ["O", 0.59, 0.2435, 0.5204], ["O", 0.8355, 0.5847, 0.48], ["O", 0.5455, 0.3213, 0.7412], ["O", 0.7534, 0.1876, 0.6439], ["B", 0.489, 0.3976, 0.6513], ["B", 0.8282, 0.1903, 0.7889], ["O", 0.1233, 0.1335, 0.9853], ["B", 0.1866, 0.7811, 0.5407], ["O", 0.5396, 0.201, 0.9667], ["O", 0.2218, 0.5167, 0.9594], ["O", 0.4225, 0.7592, 0.7721], ["O", 0.3834, 0.3704, 0.9885], ["B", 0.6148, 0.5466, 0.8737], ["O", 0.8209, 0.0323, 0.4456], ["O", 0.3703, 0.5559, 0.5609], ["B", 0.5838, 0.599, 0.9434], ["O", 0.843, 0.5423, 0.7151], ["O", 0.3373, 0.3372, 0.4318], ["B", 0.5313, 0.0297, 0.733], ["B", 0.8499, 0.6993, 0.4932], ["O", 0.8771, 0.1835, 0.4926], ["B", 0.9865, 0.8545, 0.5177], ["O", 0.2964, 0.969, 0.9639], ["B", 0.4978, 0.3291, 0.525], ["O", 0.0375, 0.0802, 0.6368], ["O", 0.652, 0.5445, 0.6826], ["O", 0.219, 0.6942, 0.4383], ["O", 0.2769, 0.9177, 0.7766], ["B", 0.0324, 0.3641, 0.8961], ["O", 0.331, 0.2903, 0.7418], ["O", 0.437, 0.8004, 0.9666], ["O", 0.1858, 0.3259, 0.6922], ["N", 0.0392, 0.6028, 0.739], ["O", 0.9449, 0.3017, 0.9689], ["B", 0.2954, 0.6467, 0.5525], ["O", 0.7525, 0.7799, 0.4971], ["O", 0.8582, 0.8285, 0.418], ["B", 0.0983, 0.1859, 0.6266], ["B", 0.4861, 0.0641, 0.6022], ["O", 0.3623, 0.8713, 0.4145], ["O", 0.7494, 0.5735, 0.8712], ["O", 0.7897, 0.4591, 0.9634], ["O", 0.1519, 0.3963, 0.9038], ["B", 0.8063, 0.1463, 0.4598], ["O", 0.4518, 0.0496, 0.7639], ["O", 0.8137, 0.1755, 0.8954], ["O", 0.4905, 0.4892, 0.4449], ["B", 0.7759, 0.8973, 0.5089], ["O", 0.3995, 0.9645, 0.8699], ["B", 0.3499, 0.0733, 0.8535], ["O", 0.3735, 0.4343, 0.8174], ["B", 0.1589, 0.6064, 0.7572], ["O", 0.9367, 0.7315, 0.7889], ["B", 0.6407, 0.865, 0.702], ["O", 0.6483, 0.6485, 0.4153], ["O", 0.4353, 0.473, 0.6229], ["O", 0.9059, 0.7161, 0.8566], ["N", 0.9516, 0.4067, 0.5019], ["O", 0.7497, 0.8981, 0.7181], ["O", 0.4844, 0.372, 0.5634], ["N", 0.6974, 0.2183, 0.7837], ["O", 0.421, 0.3629, 0.4959], ["O", 0.8885, 0.9338, 0.5224], ["O", 0.8002, 0.7427, 0.9173], ["O", 0.6851, 0.8808, 0.8303], ["B", 0.9362, 0.5055, 0.4758], ["B", 0.6002, 0.1097, 0.9481], ["B", 0.2096, 0.2871, 0.7296], ["B", 0.8185, 0.6842, 0.8827], ["O", 0.6097, 0.123, 0.7236], ["B", 0.602, 0.1676, 0.5527], ["O", 0.0466, 0.7203, 0.958], ["O", 0.8902, 0.5336, 0.8187], ["O", 0.0369, 0.1157, 0.7052], ["B", 0.326, 0.8491, 0.9554], ["B", 0.1727, 0.5062, 0.922], ["O", 0.055, 0.2994, 0.6374], ["B", 0.1707, 0.0021, 0.5291], ["B", 0.6578, 0.9885, 0.8351], ["B", 0.685, 0.1315, 0.615], ["O", 0.5294, 0.2886, 0.8283], ["O", 0.1402, 0.6154, 0.905], ["B", 0.4921, 0.4072, 0.8281], ["O", 0.7995, 0.3611, 0.8552], ["O", 0.5738, 0.4977, 0.8392], ["N", 0.6117, 0.6239, 0.9821], ["B", 0.9126, 0.6588, 0.8203], ["N", 0.5524, 0.5711, 0.9079], ["O", 0.1623, 0.0818, 0.4984], ["O", 0.0425, 0.9821, 0.4489], ["O", 0.4225, 0.5437, 0.7597], ["B", 0.7546, 0.4813, 0.6941], ["B", 0.4306, 0.4665, 0.5829], ["O", 0.638, 0.7619, 0.6775], ["B", 0.9696, 0.7139, 0.7504], ["O", 0.016, 0.5292, 0.4444], ["B", 0.2246, 0.6792, 0.4749], ["B", 0.5999, 0.99, 0.4787], ["O", 0.5884, 0.0568, 0.6259], ["O", 0.5845, 0.6666, 0.7371]]}, "definitions": "The barrier for holes is the channel's valence edge less the insulator's, and that for electrons is the insulator's conduction edge less the channel's. By our own rule, the glass's valence edge passes over one filled level for every 20 anions, which in oxides usually puts it 0.2 to 0.7 eV under the highest, and with nitrogen can put it further. Its conduction edge passes over up to as many empty levels that are spread over fewer than ten atoms.", "run_times": ["r²SCAN and HSE06 on the channel's crystal in our DFT code (8 atoms): 26 s on 16 vCPUs (Intel Xeon).", "melt, quench and vibrations of the glass with PET-MAD, 6 runs (136 atoms): 3,116 to 3,662 s each on 4 vCPUs (AMD EPYC).", "r²SCAN relaxation of the glass in our DFT code, 6 runs (136 atoms): 267 to 614 s each on 16 vCPUs (AMD EPYC).", "levels of the glass in our DFT code, once with HSE06 and twice with dielectric-dependent PBE0, 6 runs (136 atoms): 263 to 459 s each on 16 vCPUs (AMD EPYC, Intel Xeon).", "melt and quench of the insulator on the channel with PET-MAD, 10 runs (249 atoms): 775 to 1,265 s each on 16 vCPUs (AMD EPYC, Intel Xeon).", "r²SCAN relaxation of the stack in our DFT code, 10 runs (249 atoms): 181 to 409 s each on 16 vCPUs (AMD EPYC, Intel Xeon)."]}